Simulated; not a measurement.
{"formula": "NiMn2O4", "space_group": "Fdd2", "property": "refractive index and optical absorption", "method": {"name": "r²SCAN+U by independent particles, moved to HSE06's gap, without excitons, local fields, phonons or spin–orbit coupling", "program": "dft", "known_error": "We have no test on magnets, and in our tests on 54 other crystals with direct gaps over 1.2 eV, it missed the refractive index measured below the gap by 3% on average."}, "notes": ["In a magnet one shift for all transitions is crude, and those within an ion's own shell, which colour many such crystals, are missing.", "The onsets share the error of HSE06's gap. In our tests on 44 magnetic insulators of 3d metals, HSE06 missed the measured gap, mostly an edge of absorption, by 0.7 eV on average, and was usually too wide.", "Coordinates of k are in the reciprocal axes of the conventional cell.", "The remaining notes are on the crystal's structure and ground state.", "In our tests on oxides, the gap in r²SCAN with a U missed measured ones by 0.5 eV on average, and was about as often too wide as too narrow.", "r²SCAN+U can choose the wrong magnetic order, or give one to a crystal that really has none.", "With a U, an order of the d orbitals can distort a crystal far more than it really does."], "structure": {"cell": {"a": 8.3, "b": 9.401, "c": 7.722}, "sites": [["Ni", "8a", 0, 0, 0], ["Mn", "16b", 0.1169, 0.127, 0.6083], ["O", "16b", 0.0999, 0.115, 0.3594], ["O", "16b", 0.1152, 0.3798, 0.1059]], "relaxed_in": "r²SCAN+U (U = 2.4 eV on Ni and 1.7 eV on Mn)", "starting_structure": "a calculated one from the Materials Project"}, "values": {"refractive_index_at_long_wavelengths": 2.17, "electronic_permittivity": 4.72, "refractive_index_at_589_nm": 2.27, "refractive_index_at_589_nm_by_polarisation": {"along a": 2.36, "along b": 2.08, "along c": 2.35}, "birefringence_at_long_wavelengths": 0.272, "birefringence_at_589_nm": 0.286, "abbe_number": 14, "onset_of_direct_absorption_at_1_per_μm_eV": 2.95, "onset_above_band_gap_eV": 0.08, "onset_of_direct_absorption_at_10_per_μm_eV": 4.13, "direct_absorption_at_589_nm_per_μm": 0, "efficiency_of_an_ideal_solar_cell_0.5_μm_thick_by_direct_absorption_percent": 4.9}, "ground_state": {"method": "r²SCAN+U", "program": "dft", "energy_above_hull_meV_per_atom": 68, "magnetic_order": "antiferromagnetic"}, "notes_on_the_results": {"notes": ["Every transition is moved up by 1.38 eV, which makes the least direct gap 2.95 eV, as in HSE06. The band gap in HSE06 is 2.87 eV, and without phonons nothing is absorbed between the two.", "The transition across r²SCAN+U's least direct gap, at a point near k = (0.92, 0.5, 0), is weak: its Kane energy 2|p|²/m is 0.12 eV, as a mean over polarisations (0.00 along a, 0.34 along b and 0.00 along c). The first transition at that point whose mean Kane energy is 1 eV or more lies 2.98 eV higher.", "Some polarisation reaches 1 per μm at 2.95 eV, and at 3.11 eV all of them do, a spread of 0.16 eV. By axis, it is first reached at 3.11 eV along a, 2.95 eV along b and 3.11 eV along c.", "Up to 10 eV, the mean ε₂, smoothed by 0.1 eV, has peaks of 1.2 at 3.4 eV, 4.9 at 5.7 eV and 5.6 at 7.0 eV.", "Sunlight (AM1.5G) offers 2.6 mA/cm² above the band gap of 2.87 eV, of which a film 500 nm thick on a mirror, with no reflection at its front, absorbs 2.1 by direct transitions. With only the radiative loss of a perfect absorber with that gap, a film's efficiency would be 4.9%.", "The remaining notes are on the crystal's structure and ground state.", "The crystal's relaxation began in space group I4_1/amd with 14 atoms in the primitive cell, and didn't keep that symmetry.", "The crystal lies 68 meV per atom above another structure of this formula, one built by analogy with a form of NiAl₂O₄, in space group P4_122."]}, "run_times": {"this_property": ["HSE06 single point with band energies (14 atoms, 4×4×4 k-mesh, bands at 4 k-points, spin-polarised): 66 s on 16 vCPUs (AMD EPYC).", "r²SCAN+U single point with independent-particle optics (14 atoms, 256 k-points, 139 bands, k·p interpolation between the k-points, spin-polarised): 88 s on 16 vCPUs (AMD EPYC).", "r²SCAN+U single point with independent-particle optics (14 atoms, 256 k-points, 1 k-point for the optics, 50 empty bands, spin-polarised): 60 s on 16 vCPUs (AMD EPYC).", "Together these used 57 vCPU-minutes."]}}